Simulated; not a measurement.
{"formula": "CuNi2Se4", "space_group": "Cmmm", "property": "electric field gradients and quadrupole couplings", "method": {"name": "r²SCAN", "program": "our DFT code", "known_error": "In our tests on 74 crystals, none a known magnet or with a U, 83 quadrupole couplings lay typically 10% from the measured ones, but small ones can be far off, and in four salts with nearly degenerate d orbitals Fe's Mössbauer splittings were mostly 1.6 to 3 times too large."}, "notes": ["The gradients are for atoms at rest. Vzz is the tensor's principal value of largest size. A coupling is the size of eQVzz/h, for the isotope's tabulated quadrupole moment Q (Stone, IAEA, INDC(NDS)-0833, 2021). A site's number counts its element's sites in the structure's order.", "The remaining notes are on the crystal's structure and ground state.", "Without a U, r²SCAN can turn an insulating sulfide or selenide with moments into a metal, as r²SCAN did GaV₄S₈ in our tests, though most such metals had no gap in HSE06 either."], "caution": "Some of these results are doubtful; see the notes after them.", "values": {"sites": {"Cu": {"Vzz_1e21_V_per_m2": -0.95, "asymmetry": 0.47, "Vzz_axis": "along a", "isotope": "63Cu", "quadrupole_coupling_size_MHz": 5.06, "highest_NQR_line_MHz": 2.62}, "Ni1": {"Vzz_1e21_V_per_m2": -2.57, "asymmetry": 0.18, "isotope": "61Ni", "quadrupole_coupling_size_MHz": 10.1, "highest_NQR_line_MHz": 5.06}, "Ni2": {"Vzz_1e21_V_per_m2": null}, "Se1": {"Vzz_1e21_V_per_m2": -16.2, "asymmetry": 0.03}, "Se2": {"Vzz_1e21_V_per_m2": 4.2, "asymmetry": 0.84}, "Se3": {"Vzz_1e21_V_per_m2": 6.23, "asymmetry": 0.62}}}, "structure": {"cell": {"a": 6.968, "b": 10.288, "c": 7.105}, "sites": [["Cu", "4i", 0, 0.3594, 0], ["Ni", "4f", 0.25, 0.25, 0.5], ["Ni", "4k", 0, 0, 0.2546], ["Se", "4g", 0.2286, 0, 0], ["Se", "4h", 0.2344, 0, 0.5], ["Se", "8n", 0, 0.2333, 0.2786]], "relaxed_in": "r²SCAN", "starting_structure": "a calculated one, made by putting other elements into a structure from the Materials Project or the Crystallography Open Database and relaxing it with the learned potential PET-OMat"}, "ground_state": {"method": "r²SCAN", "program": "our DFT code", "energy_above_hull_meV_per_atom": 16, "magnetic_order": "antiferromagnetic"}, "notes_on_the_results": {"notes": ["In 10²¹ V/m², Vzz comes out as −0.75 (asymmetry 0.95) at Ni2. That isn't given as a value, since it changes much with the k-points.", "At Cu, a coarser mesh of k-points changes the gradient by 5%.", "By Löwdin's projections, Cu's d orbitals hold 9.70 electrons, and dxy + dx²−y² − (dxz + dyz)/2 − dz² is +0.01, with z along the axis of Vzz. These counts move charge from anions to cations, so they compare only between sites with like neighbours, and to about 0.03 electron. A positive imbalance makes Vzz more positive, but uneven p orbitals, which aren't counted, often outweigh it.", "The gradient at Ni1 is less sure than the known error says. In our repeats of gradients over 0.3 × 10²¹ V/m² that passed our other checks, our DFT code's and VASP's sizes differed by over a quarter at 17 of 48 sites of Ni and 12 of 44 of Ir, against 4% of all others.", "At Ni1, Se1, Se2 and Se3, a coarser mesh of k-points may change the gradient by up to a quarter, or by 0.04 × 10²¹ V/m² where it is small.", "The gradients are those of the magnetic state, whose order, uneven filling of the orbitals or slight distortion can give a site a gradient or an asymmetry that the structure's symmetry forbids. Where it makes a site's atoms differ, the largest is given. Vzz runs from +5.92 to +6.23 at Se3. An NQR line leaves out the hyperfine field of that order, which would split it.", "Where the asymmetry is near 1, Vzz's sign and axis say little.", "The remaining notes are on the crystal's structure and ground state.", "The crystal lies 16 meV per atom above another structure of this formula, one from Alexandria in space group Fd-3m.", "DFT often gives a metal weak moments that the real one lacks, so this one's may not be real."]}, "run_times": {"this_property": ["Our DFT code, r²SCAN single point with electric field gradients, 2 runs (28 atoms, spin-polarised): 97 s (96 k-points) and 2.9 min (192 k-points) on 16 vCPUs (AMD EPYC).", "Our DFT code, r²SCAN single point (28 atoms, 192 k-points, spin-polarised): 4.5 min on 16 vCPUs (AMD EPYC).", "Together these used 2.4 vCPU-hours."]}}